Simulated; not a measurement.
{"formula": "Al5Si", "space_group": "P-62m", "property": "electric field gradients and quadrupole couplings", "method": {"name": "r²SCAN", "program": "dft", "known_error": "In our tests on 74 crystals, 83 quadrupole couplings of various elements lay typically 10% from the measured ones, and within 25% four times in five, though small ones can be far off."}, "notes": ["The gradients are for atoms at rest. Vzz is the tensor's principal value of largest size. A coupling is the size of eQVzz/h, for the isotope's tabulated quadrupole moment Q (Stone, IAEA, INDC(NDS)-0833, 2021). A site's number counts its element's sites in the structure's order."], "caution": "Some of these results are doubtful; see the notes after them.", "values": {"sites": {"Al1": {"Vzz_1e21_V_per_m2": -0.41, "asymmetry": 0.0, "Vzz_axis": "along c", "isotope": "27Al", "quadrupole_coupling_size_MHz": 1.47, "highest_NQR_line_MHz": 0.44}, "Al2": {"Vzz_1e21_V_per_m2": 0.42, "asymmetry": 0.41, "Vzz_axis": "along c", "isotope": "27Al", "quadrupole_coupling_size_MHz": 1.5, "highest_NQR_line_MHz": 0.438}, "Si": {"Vzz_1e21_V_per_m2": -0.04}}}, "structure": {"cell": {"a": 4.833, "c": 4.624}, "sites": [["Al", "2c", "1/3", "2/3", 0], ["Al", "3g", 0.3303, 0, 0.5], ["Si", "1a", 0, 0, 0]], "relaxed_in": "r²SCAN", "starting_structure": "a calculated one from the Alexandria database"}, "ground_state": {"method": "r²SCAN", "program": "dft", "energy_above_hull_meV_per_atom": 131, "magnetic_order": "none"}, "notes_on_the_results": {"notes": ["At Al1, a coarser mesh of k-points changes the gradient by 6%.", "By Löwdin's projections, Al1's p orbital along the axis of Vzz holds 0.69 electrons, and the two across it 0.66 each on average; Al2's p orbital along the axis of Vzz holds 0.66 electrons, and the two across it 0.68 each on average. These counts move charge from anions to cations, so they compare only between sites with like neighbours, and to about 0.03 electron. In our tests an imbalance of under 0.2 electron followed the gradient poorly.", "At Si, a coarser mesh of k-points may change the gradient by up to a quarter, or by 0.04 × 10²¹ V/m² where it is small.", "At Si the asymmetry comes out as 0.00. Only Vzz is given as a value, and it shows only that the gradient is near zero, since in a metal so small a one may be mostly the k-mesh's noise."]}, "run_times": {"this_property": ["r²SCAN single point with electric field gradients, 2 runs (6 atoms): 8 s (2,366 k-points) and 16 s (5,202 k-points) on 4 vCPUs (AMD EPYC).", "r²SCAN single point (6 atoms, 1,100 k-points): 7 s on 4 vCPUs (AMD EPYC).", "Together these used 2.1 vCPU-minutes."]}}